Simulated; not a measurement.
{"material": "amorphous SiO₂/largely crystalline HfO₂ with an oxide layer of 75% Ta and 25% Ca", "family": "dipole layers between amorphous silica and largely crystalline hafnia", "design": {"dopant": "Ca", "codopant": "Ta", "share": 75}, "added_cations_1e14_per_cm2": {"Ca": 1.81, "Ta": 5.44}, "method": "Learned potentials made this structure. NEP89 quenched the two films, and PET-MAD relaxed them, and then, with every mass set to 25 u, melted the middle of the stack at 5000 K, held it at 3200 K for 4.5 ps, cooled it to 1400 K in 9 ps and then to 100 K, and relaxed it. r²SCAN at 500 eV (PAW, Γ point, dipole correction) then relaxed it for up to 12 steps, towards 0.12 eV/Å. Atoms tagged 0 stayed where the potentials put them, and those tagged 2 moved as one body. The undoped stacks' and crystalline oxides' values were calculated beforehand in the DFT code, with the same PAW files. A threshold shift is the vacuum step of a blank, which is the same stack with a layer of HfO₂, less this stack's.", "check_against_measurements": "This method missed its check: for six elements, differences between mean shifts were 0.32 V off, where 0.25 was allowed and predicting no change gives 0.44. That supports a large change's direction, and not its size. The other quantities are unchecked. No measured shift was compared for Ca.", "limits": "There is no silicon channel, gate metal or fixed charge, and the layer was put at the interface by hand. The potentials have no explicit long-range electrostatics. PET-MAD's energies favour large dipoles more than r²SCAN's do, so it probably exaggerates differences between layers. The slab's free faces can set its gap. The melt's height is fixed by an assumed volume for each oxide, which the added thickness mostly repeats.", "note": "This is one small glass. Its step scatters from glass to glass by 0.6 to 1.2 V, depending on the layer, so only the mean of many is a prediction. A state's shares are as the DFT code divides it among the atoms, and another division would give other shares.", "zero_of_the_shifts": "The blank only adds HfO₂ to HfO₂, which should shift nothing, yet its vacuum step lies 0.26 ± 0.05 V from that of the stack with no layer, for an unknown cause. So the zero of these shifts is unsure by about that much, and those from the blank were mostly more negative than the measured ones.", "threshold_shift_of_all_cells_V": {"mean": -0.268, "standard_error": 0.07, "cells": 128, "mean_from_the_stack_with_no_layer": -0.003}, "r2SCAN": {"vacuum_step_hafnia_less_silica_eV": -0.804, "slab_gap_eV": 3.931, "highest_filled_state_shares": {"Si": 0.01, "O": 0.96, "Hf": 0.02, "Ta": 0.01, "Ca": 0.0}, "lowest_empty_state_shares": {"Si": 0.01, "O": 0.33, "Hf": 0.05, "Ta": 0.62, "Ca": 0.0}, "threshold_shift_V": -0.722, "largest_force_left_eV_per_angstrom": 0.096, "dopants": {"Ca": {"effective_coordination_number": 3.31, "oxygen_bond_angstrom": 2.284, "share_of_its_oxygens_on_Si": 0.57, "share_of_its_oxygens_on_Hf": 0.0}, "Ta": {"effective_coordination_number": 4.66, "oxygen_bond_angstrom": 1.918, "share_of_its_oxygens_on_Si": 0.39, "share_of_its_oxygens_on_Hf": 0.3}}, "Si_O_Si_bridges": 41, "oxygens_on_one_Si": 14, "O_O_bonds": 0}, "structure_from_the_learned_potentials": {"cell_angstrom": [10.5, 10.5, 30.0], "elements": "Si Si O O Si O Si O Si Si O O O O O O Si O O Si O O Si O O O O O Si O O O O Si O O Si Si O O Si O Si Si O O Si Si O O O O O O Si O O O O O O O Si O O Si O Si Si O O Si O O O Hf Hf O Hf Hf O Hf Hf O O O O O O Hf O O O O O O O O O Hf Hf O O O Hf Hf O O O Hf O O O O Hf O Hf O O Hf Hf O Hf Hf Hf Hf O O O O O Hf O Hf O O O O O Hf O O O Hf O O Ta Ta O O Ca O Ta O O Ca Ta O O O O O O O Ta O O O Ta", "tags": "1010111100011110001000011011000000011001111000111010100111000110000100011122122211121221221112212221211211121222212111221211212111222211212111221111111111111111111111111", "positions_angstrom": [[9.619, 1.493, 16.868], [3.743, 7.962, 6.398], [5.857, 7.4, 15.407], [6.683, 7.696, 8.293], [6.317, 5.908, 15.844], [1.316, 7.814, 9.752], [6.489, 9.766, 12.07], [2.697, 5.597, 9.43], [7.82, 4.75, 7.451], [2.595, 2.684, 7.728], [5.491, 1.182, 6.564], [3.697, 1.166, 13.462], [5.554, 5.726, 12.798], [6.227, 0.77, 12.626], [6.135, 9.86, 10.487], [7.615, 5.301, 8.97], [2.109, 6.927, 8.708], [10.08, 1.79, 8.564], [6.339, 6.848, 10.678], [6.416, 6.373, 9.178], [4.412, 10.348, 8.526], [3.906, 3.559, 8.047], [4.159, 0.345, 6.99], [5.806, 8.428, 12.642], [0.516, 2.178, 17.302], [9.396, 4.462, 7.288], [9.885, 5.318, 16.349], [4.386, 1.262, 10.894], [6.806, 7.455, 6.681], [1.114, 6.364, 7.576], [6.284, 1.548, 9.061], [2.072, 2.208, 9.164], [2.573, 7.153, 5.546], [4.028, 4.717, 9.168], [5.128, 5.672, 8.515], [0.336, 1.843, 11.192], [10.485, 8.72, 9.621], [6.64, 1.864, 7.496], [7.368, 5.939, 6.426], [3.053, 4.61, 12.647], [5.604, 8.897, 16.03], [5.04, 5.012, 16.186], [9.07, 8.401, 12.471], [9.496, 8.738, 6.753], [3.752, 9.564, 6.098], [1.523, 3.654, 7.054], [4.855, 1.622, 12.429], [0.71, 1.401, 9.697], [4.674, 4.315, 10.587], [0.493, 5.216, 5.358], [8.031, 7.13, 12.674], [6.892, 3.44, 7.218], [5.271, 3.138, 12.728], [9.544, 8.254, 8.314], [1.056, 6.641, 5.984], [7.419, 5.223, 14.855], [0.58, 10.242, 9.601], [9.674, 8.362, 10.967], [3.296, 7.754, 7.962], [2.926, 1.389, 6.837], [8.011, 1.134, 7.098], [5.49, 10.028, 14.823], [4.56, 4.532, 12.21], [10.473, 7.84, 5.801], [5.292, 7.533, 6.066], [9.605, 1.288, 7.07], [10.063, 10.273, 6.688], [5.252, 0.496, 9.739], [0.107, 3.94, 6.35], [7.954, 8.522, 6.211], [10.096, 2.412, 5.962], [6.444, 6.962, 12.269], [0.252, 4.316, 14.245], [8.329, 9.419, 20.38], [1.775, 4.006, 22.825], [8.495, 0.505, 24.207], [6.859, 2.376, 18.886], [4.493, 7.51, 22.631], [3.248, 0.507, 24.216], [5.909, 2.256, 23.106], [8.322, 5.766, 20.827], [1.731, 9.41, 19.168], [1.496, 2.171, 19.117], [9.746, 4.009, 22.62], [0.344, 2.229, 20.965], [9.744, 0.508, 22.624], [4.544, 2.26, 24.583], [5.609, 9.192, 20.967], [4.494, 0.511, 22.628], [0.662, 5.757, 23.106], [8.056, 7.448, 18.964], [3.152, 9.376, 20.732], [8.296, 2.198, 20.543], [9.743, 7.508, 22.621], [1.774, 7.509, 22.826], [5.541, 4.163, 18.981], [9.792, 2.26, 24.581], [7.352, 9.258, 24.63], [7.351, 5.753, 24.635], [6.678, 9.134, 19.17], [5.909, 9.257, 23.108], [1.305, 7.158, 15.078], [5.594, 5.747, 21.043], [2.101, 2.257, 24.642], [9.47, 7.508, 20.559], [9.466, 0.582, 20.552], [2.726, 4.052, 15.433], [2.102, 9.258, 24.641], [0.396, 9.064, 20.87], [3.246, 7.507, 24.218], [7.024, 0.507, 22.815], [4.494, 4.014, 22.631], [1.774, 0.507, 22.828], [5.646, 2.327, 20.895], [0.661, 2.257, 23.11], [5.733, 2.513, 17.122], [6.798, 5.735, 19.418], [3.12, 5.574, 20.59], [9.793, 9.253, 24.581], [8.498, 7.503, 24.207], [9.429, 3.977, 20.508], [7.35, 2.254, 24.63], [4.277, 0.581, 20.474], [4.117, 7.528, 20.554], [0.66, 9.256, 23.109], [1.592, 5.754, 19.295], [7.024, 4.007, 22.816], [2.561, 7.554, 19.192], [0.481, 4.029, 19.225], [0.328, 0.431, 19.142], [7.02, 7.505, 22.823], [3.246, 4.007, 24.217], [9.793, 5.754, 24.578], [8.497, 4.004, 24.206], [0.366, 5.913, 20.997], [3.054, 2.284, 20.689], [4.544, 5.758, 24.592], [6.682, 9.183, 17.161], [2.101, 5.758, 24.637], [4.261, 3.894, 20.536], [1.98, 9.989, 14.709], [8.088, 4.136, 18.929], [4.546, 9.26, 24.587], [5.907, 5.755, 23.114], [4.049, 9.221, 16.53], [5.483, 7.434, 19.073], [0.454, 9.079, 15.496], [9.078, 6.736, 17.34], [2.882, 0.556, 18.868], [8.865, 2.586, 15.84], [1.902, 2.968, 13.324], [7.227, 6.024, 17.212], [4.138, 3.439, 16.84], [1.179, 9.037, 17.198], [8.099, 9.753, 12.317], [8.741, 1.521, 11.852], [1.334, 5.4, 15.616], [3.103, 3.532, 18.434], [1.87, 5.669, 17.33], [9.274, 8.065, 16.184], [8.477, 1.296, 18.043], [9.943, 0.192, 15.903], [3.465, 1.686, 16.173], [10.416, 6.992, 18.726], [3.666, 0.128, 15.23], [10.07, 8.709, 13.658], [5.86, 0.517, 19.13], [8.498, 3.226, 13.117], [8.903, 4.011, 14.676]]}, "structure_after_r2SCAN": {"cell_angstrom": [10.5, 10.5, 30.0], "elements": "Si Si O O Si O Si O Si Si O O O O O O Si O O Si O O Si O O O O O Si O O O O Si O O Si Si O O Si O Si Si O O Si Si O O O O O O Si O O O O O O O Si O O Si O Si Si O O Si O O O Hf Hf O Hf Hf O Hf Hf O O O O O O Hf O O O O O O O O O Hf Hf O O O Hf Hf O O O Hf O O O O Hf O Hf O O Hf Hf O Hf Hf Hf Hf O O O O O Hf O Hf O O O O O Hf O O O Hf O O Ta Ta O O Ca O Ta O O Ca Ta O O O O O O O Ta O O O Ta", "tags": "1010111100011110001000011011000000011001111000111010100111000110000100011122122211121221221112212221211211121222212111221211212111222211212111221111111111111111111111111", "positions_angstrom": [[9.227, 1.21, 16.77], [3.743, 7.962, 6.398], [5.495, 7.106, 15.323], [6.683, 7.696, 8.293], [5.929, 5.606, 15.778], [1.301, 7.816, 9.747], [6.362, 9.697, 12.104], [2.701, 5.603, 9.428], [7.82, 4.75, 7.451], [2.595, 2.684, 7.728], [5.491, 1.182, 6.564], [3.466, 0.97, 13.41], [5.357, 5.648, 12.747], [6.051, 0.664, 12.71], [6.116, 9.869, 10.499], [7.615, 5.301, 8.97], [2.109, 6.927, 8.708], [10.08, 1.79, 8.564], [6.232, 6.818, 10.665], [6.416, 6.373, 9.178], [4.412, 10.348, 8.526], [3.906, 3.559, 8.047], [4.159, 0.345, 6.99], [5.648, 8.35, 12.606], [0.11, 1.876, 17.271], [9.396, 4.462, 7.288], [9.478, 5.014, 16.283], [4.325, 1.222, 10.885], [6.806, 7.455, 6.681], [1.114, 6.364, 7.576], [6.284, 1.548, 9.061], [2.072, 2.208, 9.164], [2.573, 7.153, 5.546], [4.028, 4.717, 9.168], [5.128, 5.672, 8.515], [0.299, 1.85, 11.18], [10.452, 8.696, 9.644], [6.64, 1.864, 7.496], [7.368, 5.939, 6.426], [2.854, 4.519, 12.538], [5.245, 8.606, 15.963], [4.638, 4.726, 16.126], [8.911, 8.275, 12.429], [9.496, 8.738, 6.753], [3.752, 9.564, 6.098], [1.523, 3.654, 7.054], [4.673, 1.502, 12.475], [0.706, 1.395, 9.697], [4.623, 4.231, 10.576], [0.493, 5.216, 5.358], [7.866, 7.014, 12.643], [6.892, 3.44, 7.218], [5.016, 3.034, 12.788], [9.544, 8.254, 8.314], [1.056, 6.641, 5.984], [7.026, 4.905, 14.792], [0.516, 10.236, 9.644], [9.582, 8.302, 10.945], [3.296, 7.754, 7.962], [2.926, 1.389, 6.837], [8.011, 1.134, 7.098], [5.194, 9.774, 14.798], [4.378, 4.431, 12.187], [10.473, 7.84, 5.801], [5.292, 7.533, 6.066], [9.605, 1.288, 7.07], [10.063, 10.273, 6.688], [5.235, 0.499, 9.748], [0.107, 3.94, 6.35], [7.954, 8.522, 6.211], [10.096, 2.412, 5.962], [6.271, 6.876, 12.258], [-0.092, 4.098, 14.145], [7.879, 9.088, 20.336], [1.287, 3.654, 22.812], [8.007, 0.153, 24.194], [6.448, 2.034, 18.798], [4.005, 7.159, 22.618], [2.76, 0.155, 24.203], [5.421, 1.904, 23.093], [7.861, 5.426, 20.805], [1.294, 9.076, 19.192], [1.061, 1.827, 19.091], [9.258, 3.657, 22.607], [-0.118, 1.88, 20.952], [9.256, 0.156, 22.611], [4.056, 1.908, 24.57], [5.155, 8.848, 20.938], [4.006, 0.159, 22.615], [0.174, 5.405, 23.093], [7.62, 7.108, 18.938], [2.705, 9.032, 20.736], [7.854, 1.83, 20.46], [9.255, 7.156, 22.608], [1.286, 7.157, 22.813], [5.115, 3.811, 18.937], [9.304, 1.908, 24.568], [6.864, 8.906, 24.617], [6.863, 5.401, 24.622], [6.234, 8.791, 19.14], [5.421, 8.905, 23.095], [0.959, 6.864, 15.101], [5.142, 5.397, 21.011], [1.613, 1.905, 24.629], [9.002, 7.165, 20.542], [9.038, 0.228, 20.551], [2.336, 3.76, 15.358], [1.614, 8.906, 24.628], [-0.076, 8.73, 20.868], [2.758, 7.155, 24.205], [6.536, 0.155, 22.802], [4.006, 3.662, 22.618], [1.286, 0.155, 22.815], [5.187, 1.98, 20.889], [0.173, 1.905, 23.097], [5.338, 2.206, 17.031], [6.357, 5.395, 19.386], [2.668, 5.21, 20.569], [9.305, 8.901, 24.568], [8.01, 7.152, 24.194], [8.986, 3.626, 20.484], [6.862, 1.903, 24.616], [3.84, 0.24, 20.454], [3.678, 7.175, 20.539], [0.172, 8.904, 23.096], [1.139, 5.431, 19.302], [6.536, 3.655, 22.803], [2.122, 7.213, 19.199], [0.066, 3.682, 19.236], [-0.118, 0.1, 19.115], [6.532, 7.153, 22.81], [2.758, 3.655, 24.204], [9.305, 5.402, 24.565], [8.009, 3.652, 24.192], [-0.106, 5.568, 20.98], [2.6, 1.942, 20.675], [4.056, 5.406, 24.579], [6.293, 8.833, 17.139], [1.613, 5.406, 24.624], [3.822, 3.535, 20.509], [1.654, 9.719, 14.696], [7.67, 3.81, 18.896], [4.058, 8.908, 24.574], [5.419, 5.403, 23.101], [3.687, 8.931, 16.429], [5.041, 7.09, 19.049], [0.137, 8.8, 15.501], [8.666, 6.425, 17.304], [2.453, 0.204, 18.863], [8.559, 2.279, 15.662], [1.632, 2.875, 13.141], [6.818, 5.721, 17.158], [3.743, 3.142, 16.804], [0.824, 8.72, 17.209], [7.976, 9.656, 12.321], [8.624, 1.414, 11.642], [0.951, 5.103, 15.606], [2.712, 3.151, 18.401], [1.457, 5.291, 17.339], [8.931, 7.76, 16.162], [8.035, 1.042, 17.884], [9.588, -0.12, 15.866], [3.069, 1.401, 16.14], [9.981, 6.672, 18.708], [3.344, -0.122, 15.158], [9.893, 8.485, 13.635], [5.439, 0.188, 19.101], [8.203, 3.018, 12.958], [8.561, 3.751, 14.563]]}, "run_times": ["melt and quench of 2 cells with the learned potential PET-MAD, 64 runs (169 atoms): 2,121 to 4,996 s each on 4 vCPUs (AMD EPYC, Intel Xeon).", "r²SCAN relaxation, 128 runs (169 atoms): 104 to 1,045 s each on 16 vCPUs (AMD EPYC, Intel Xeon).", "HSE06 single point, 4 runs (169 atoms): 406 to 755 s each on 16 vCPUs (AMD EPYC)."]}